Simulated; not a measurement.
{"step": "CCHCHCCHC* → CCHCHC* + CHC*", "face": "Ru(0001)", "about": "Part of a network of reactions for the thermal atomic layer deposition of Ru on itself. The slab was cut from the crystal at rev-vdW-DF2's lattice (a = 2.711, c = 4.276 Å), and is 6.4 Å thick, with its lowest 50% of atoms held. In rev-vdW-DF2's tests of this slab with Cl, CO and an adatom, a finer k-mesh than the energies' moved an energy of adsorption by up to 0.01 eV (0.5%), a wider cell (where the site was the same) by 0.01 eV (0.6%), and more held layers by 0.07 eV (3.3%), where the percentages are of those energies' mean size.", "method": "Plane-wave PAW DFT in our DFT code. rev-vdW-DF2 made the structures and vibrations, from starts that learned potentials proposed, and r²SCAN+rVV10, optB88-vdW and RPBE are single points on those structures. optB88-vdW is close kin to rev-vdW-DF2, so their agreement shows little, and RPBE has no dispersion, so it binds large fragments too weakly. A star marks what is adsorbed. Each fragment is alone in its cell on a clean face, where a film that grows is crowded and rough. Energies are electronic, with no zero-point energy unless they say so. The slab is Ru64, with its lowest 32 atoms held, in a cell of 1.02 nm² by 22.5 Å, with a dipole correction. Its k-mesh is 2×2 shifted for structures and 3×3 shifted for energies, which are extrapolated from a Gaussian smearing of 0.2 eV. Each energy had a search for lower electronic states. rev-vdW-DF2's also tested for a magnet, and the other methods have spin only where it found one. Wavenumbers are with the slab held still, so by the reduced mass the stretch of a bond to one of its atoms is too low, by up to about half where that atom is much the lighter. Reactants and products are each at their lowest found, and apart, from runs that aren't among those timed here. Atoms count as bonded within 1.22 times the sum of their covalent radii plus 0.1 Å, and hollows of different stacking aren't told apart.", "search": "The learned potential PET-MAD began 18 scans and 40 guesses with the bonds half made, and refined the lowest, which it also tried at 24 other places. DFT tried 2 of the lowest paths, and a lower one may exist. Moves between sites and conformers are taken to be faster than the step. One calculator jumped between all these structures, which is the likely cause of any warning on its trajectory's energy.", "known_errors": ["Against 15 barriers of small molecules on Ru, Rh, Ir and NiAl, derived from measurements (three are those of functionals that match molecular beams, one of them RPBE), the mean absolute error was 0.41 eV (46% of the mean size) in rev-vdW-DF2, 0.50 (55%) in r²SCAN+rVV10, 0.35 (39%) in optB88-vdW and 0.16 (18%) in RPBE. On average rev-vdW-DF2 put the 7 from the gas 0.56 eV (77%) too low, the 5 splittings on the surface 0.29 eV (31%) too low and the 3 recombinations 0.28 eV (22%) too high. In rev-vdW-DF2, 29 differences between them of over 0.2 eV (0.87 on average) were 58% off, and 86% had the right sign. So rev-vdW-DF2 missed our pass mark (0.2 eV and 25%, with differences under 50% off and 85% right in sign). RPBE met it. Trends between faces are barely tested. No measured case had a halogen, a precursor or a large ligand, or was on Mo or a silicide.", "A random 162 steps were searched again on PET-MAD alone, about three times as hard and from another seed. In rev-vdW-DF2 its top was over 0.1 eV lower (about 14% of a typical barrier) in 24, and that much higher in 11. Only 10 of the lower ones were converged saddles that lead to the products, and those were at most 0.5 eV lower.", "As a test of the program alone, VASP made r²SCAN+rVV10 single points on the same structures for 1099 steps of smaller fragments without spin. Its barriers differed from our DFT code's by a mean 0.004 eV (0.6% of their mean size), and by at most 0.03."], "outcome": "The top is a saddle that was converged on DFT's forces, with a negative curvature along its mode. DFT relaxations from its two sides gave the structures before and after it. Those could stop at 0.05 eV/Å, so either may be a shelf and no true minimum.", "top_above_the_reactants_eV": {"rev-vdW-DF2": 1.11, "r²SCAN+rVV10": 1.12, "optB88-vdW": 1.16, "RPBE": 1.13, "range": "0.05 eV, 4% of their mean size (0.05 eV without RPBE)"}, "reaction_energy_eV": {"rev-vdW-DF2": -0.03, "r²SCAN+rVV10": -0.11, "optB88-vdW": 0.01, "RPBE": -0.05, "range": "0.12 eV, of values near zero (0.12 eV without RPBE)", "signs": "too near zero to tell"}, "rates": {"about": "By transition-state theory, at kT/h over the highest in free energy of the top and the two sides, with no tunnelling, diffusion or count of equivalent paths. Where two fragments meet, a constant is per site, and is to be multiplied by both coverages. The adsorbate's atoms vibrate harmonically on a rigid slab, with imaginary modes and those under 50 cm⁻¹ raised to that, which understates the entropy of what is loosely bound.", "°C": [200, 300, 400], "forward": {"rev-vdW-DF2_zero_point_change_to_the_top_eV": -0.09, "rev-vdW-DF2_prefactor_over_the_top_at_300_°C_per_s": "1.9e+13", "log10_rate_constant_per_s": {"rev-vdW-DF2": [2.3, 4.3, 5.7], "r²SCAN+rVV10": [2.2, 4.2, 5.6], "optB88-vdW": [1.7, 3.8, 5.3], "RPBE": [2.1, 4.1, 5.6], "range": [0.6, 0.5, 0.4], "range_without_RPBE": [0.6, 0.5, 0.4]}}, "backward": {"rev-vdW-DF2_zero_point_change_to_the_top_eV": -0.01, "rev-vdW-DF2_prefactor_over_the_top_at_300_°C_per_s": "8.0e+12", "log10_rate_constant_per_s": {"rev-vdW-DF2": [0.9, 3.0, 4.5], "r²SCAN+rVV10": [-0.1, 2.2, 3.8], "optB88-vdW": [0.8, 2.9, 4.4], "RPBE": [0.4, 2.6, 4.2], "range": [1.0, 0.8, 0.7], "range_without_RPBE": [1.0, 0.8, 0.7]}}}, "in_rev-vdW-DF2": {"apart": {"CCHCHCCHC*": "C to 3 Ru (×2); C to 1 Ru (×3); C to 2 Ru", "CHC*": "C to 3 Ru (×2)", "CCHCHC*": "C to 3 Ru (×2); C to 1 Ru (×2)"}, "along_the_path": {"before": {"eV_against_the_top_on_the_structures_mesh": -1.1, "parting_C2–C4_Å": 1.44, "bonded": "C to 3 Ru (×3); C to 1 Ru (×3)"}, "top": {"eV_against_the_top_on_the_structures_mesh": 0.0, "parting_C2–C4_Å": 1.89, "bonded": "C to 3 Ru (×3); C to 2 Ru; C to 1 Ru (×2)"}, "after": {"eV_against_the_top_on_the_structures_mesh": -0.33, "parting_C2–C4_Å": 2.53, "bonded": "C to 3 Ru (×3); C to 2 Ru; C to 1 Ru (×2)"}}, "at_the_top": {"bonds_to_the_slab_Å": {"C1–Ru(s)": [1.95, 2.11, 2.11], "C2–Ru(s)": [2.25, 2.33], "C4–Ru(s)": [2.01, 2.07, 2.11], "C5–Ru(s)": [2.35], "C7–Ru(s)": [2.33], "C9–Ru(s)": [2.0, 2.03, 2.08]}, "own_bonds_Å": {"C1–C2": 1.38, "C2–H3": 1.09, "C2–C4": 1.89, "C4–C5": 1.43, "C5–H6": 1.09, "C5–C7": 1.47, "C7–H8": 1.09, "C7–C9": 1.43}, "bader_charge_e": -1.49, "bader_charges_e": {"C1": -0.48, "C2": -0.19, "H3": 0.12, "C4": -0.44, "C5": -0.07, "H6": 0.06, "C7": -0.07, "H8": 0.06, "C9": -0.49}, "work_function_eV": {"clean": 5.3, "with_it": 4.66}, "d_band_centre_of_the_bonded_atoms_when_clean_eV": -1.46, "largest_move_of_a_slab_atom_Å": 0.14, "wavenumbers_cm-1": "305i 218 226 243 306 351 360 413 449 469 497 507 544 710 735 743 813 971 1002 1114 1159 1249 1304 1330 3047 3060 3093", "structure_Å": "C1 0.00 0.00 1.32; C2 -1.12 0.59 1.85; H3 -1.51 0.61 2.87; C4 -1.58 2.36 1.36; C5 -2.15 3.36 2.22; H6 -1.59 3.88 3.00; C7 -3.62 3.37 2.20; H8 -4.18 3.93 2.96; C9 -4.19 2.42 1.32; Ru(s) -1.54 -0.73 0.08; Ru(s) 1.30 -0.74 0.08; Ru(s) -0.08 1.72 0.10; Ru(s) -2.87 1.57 0.04; Ru(s) -1.48 4.03 0.08; Ru(s) -4.17 4.06 0.04; Ru(s) -5.59 1.64 0.11"}}, "run_times": ["a search for a fragment's poses with the learned potential PET-MAD (73 atoms): 219 s on 16 vCPUs (AMD EPYC).", "a search for a step's saddles with the learned potential PET-MAD (73 atoms): 361 s on 16 vCPUs (AMD EPYC).", "rev-vdW-DF2 search for a saddle and its ends in our DFT code, with the learned potential PET-MAD choosing the steps (73 atoms): 399 s on 16 vCPUs (AMD EPYC).", "rev-vdW-DF2 relaxation of a slab in our DFT code (64 atoms): 29 s on 16 vCPUs (AMD EPYC).", "rev-vdW-DF2 single point on a slab in our DFT code, with a search for lower electronic states, 3 runs (64 to 73 atoms): 16 to 310 s each on 16 vCPUs (AMD EPYC).", "r²SCAN+rVV10 single point on a slab in our DFT code, with a search for lower electronic states, 2 runs (64 to 73 atoms): 114 to 130 s each on 16 vCPUs (AMD EPYC).", "optB88-vdW single point on a slab in our DFT code, with a search for lower electronic states, 2 runs (64 to 73 atoms): 32 to 45 s each on 16 vCPUs (AMD EPYC).", "RPBE single point on a slab in our DFT code, with a search for lower electronic states, 2 runs (64 to 73 atoms): 24 to 30 s each on 16 vCPUs (AMD EPYC).", "rev-vdW-DF2 force constants of an adsorbate by finite differences in our DFT code, 2 runs (73 atoms): 268 to 498 s each on 16 vCPUs (AMD EPYC)."]}